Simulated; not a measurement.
{"material": "amorphous La₀.₇Ba₀.₃O₁.₃₅ on Si", "family": "amorphous insulators on silicon, germanium and other cubic channels", "design": {"channel": "Si", "host": "La", "guest": "Ba", "share": 0.3, "nitrogen": 0}, "what": "one periodic stack of amorphous La₀.₇Ba₀.₃O₁.₃₅ and Si(001), with two interfaces", "formula": "Ba13La30O74Si88", "method": "A stack is periodic, with two abrupt interfaces on Si(001), and has no native oxide, interlayer, hydrogen or fixed charge. The insulator has just enough extra anions to take the electrons of the faces' cut bonds. The insulator was melted and quenched between the faces by the learned potential PET-MAD, with every mass set to 25 u, under restraints that keep the channel whole, its back bonds free of anions, the anions apart and the film unpolarised. Then r²SCAN relaxed it for up to about eight steps at one k-point, with the channel's inner planes held, and lined up the two sides by the potentials at their atoms. The insulator's edges are medians over 6 cells of the glass alone, which PET-MAD quenched and r²SCAN relaxed. They are from PBE0 with 1/ε∞ of exact exchange, in one snapshot of PET-MAD's zero-point and 300 K vibrations. The channel's edges are HSE06's at r²SCAN's lattice, with the valence edge raised as spin–orbit coupling raises r²SCAN's. The code is our DFT code, but for the channel's lattice and spin–orbit shift and the glass's ε∞, which are VASP's.", "check_against_measurements": {"summary": "This method failed its check, against internal photoemission from one group on 12 channels and photoemission from seven groups on silicon. Between channels, a change in the insulator's conduction edge over the channel's valence edge was 0.68 eV off (root mean square), where 0.5 was allowed and predicting no change gives 0.70. A change of insulator was 0.69 eV off for electrons, against 0.64, and 0.87 for holes, against 0.92. Without silica, both were about twice as far off as predicting no change. Against internal photoemission, the conduction edges of insulators other than silica lay 0.5 eV too low on silicon, on average, and 0.5 eV too high on germanium. Barriers for holes were 0.7 eV too high on average, and Al₂O₃'s and HfO₂'s on silicon 0.9 to 2.3 eV too high. Nine of the alloy channels weren't compared, SiGe among them. The channel's gap, which the barrier for electrons subtracts, is unchecked, as are the density, the permittivity and the bonds.", "properties": {}}, "caveats": ["The potential feels no long-range field, and it sets where the ions near the interface end up, and so the interface's dipole. Melting eight pairs again in r²SCAN moved their mean barriers by up to 0.7 eV, and the standard errors leave that out.", "A stack has a gap if r²SCAN gives it over 0.3 eV at its one k-point. The others are averaged in, and the mean is unsound if they are the majority.", "By our own rule, a cell is partly crystallised if its cations' strongest Bragg peak is over half a perfect crystal's. Glassy ones have 0.15 to 0.4 of it, and some lie between.", "The hybrid's gaps of these glasses can miss those of real films by about 2 eV either way. Silica's is 9.9 eV against a measured 8.9 (Afanas'ev and Stesmans, 2000)."], "against_photoemission": "This very pair wasn't compared. In the check's AlLaO₃ on Si, the insulator's conduction edge over the channel's valence edge is within 0.1 eV of one group's measured value, and the barrier for holes is 0.36 eV above what follows from that group's gap of the insulator. In the check's LaLuO₃ on Si, the insulator's conduction edge over the channel's valence edge is 0.12 eV below one group's measured value, and the barrier for holes is 0.21 eV above what follows from that group's gap of the insulator. In the check's LaScO₃ on Si, the insulator's conduction edge over the channel's valence edge is 0.18 eV below one group's measured value, and the barrier for holes is within 0.1 eV of what follows from that group's gap of the insulator. This design may miss by another amount.", "this_stack": {"electron_barrier_ev": 1.375, "hole_barrier_ev": 2.166, "r2scan_gap_at_one_k_point_ev": 1.136}, "mean_of_all_stacks": {"electron_barrier_ev": 1.334, "hole_barrier_ev": 2.207, "percent_with_a_gap": 90.0}, "partly_crystallised": false, "strongest_bragg_peak_of_the_cations": 0.29, "mean_atom_of_the_channel_faces": {"bonds_to_insulator_anions": 2.0, "bonds_to_insulator_cations": 0.0, "bonds_along_the_face": 0.0, "share_with_under_four_bonds": 0.0}, "largest_force_left_ev_angstrom": 0.071, "quench_ps": 13.8, "structure_from_learned_potential": {"lattice_angstrom": [[10.88, 0.0, 0.0], [0.0, 10.88, 0.0], [0.0, 0.0, 35.385]], "sites_fractional": [["Si", 0.9834, 0.9769, 0.3859], ["Si", 0.2699, 0.2758, 0.3863], ["Si", 0.019, 0.5267, 0.3873], ["Si", 0.2305, 0.7304, 0.3864], ["Si", 0.5255, 0.0221, 0.3856], ["Si", 0.725, 0.235, 0.3809], ["Si", 0.4828, 0.4777, 0.3869], ["Si", 0.7694, 0.7745, 0.3829], ["Si", 0.1254, 0.3809, 0.3483], ["Si", 0.3742, 0.1262, 0.3482], ["Si", 0.1266, 0.8736, 0.3469], ["Si", 0.3754, 0.6236, 0.3488], ["Si", 0.6191, 0.3771, 0.3445], ["Si", 0.8783, 0.1252, 0.3475], ["Si", 0.6255, 0.8793, 0.3458], ["Si", 0.8759, 0.6264, 0.3469], ["Si", 0.0024, 0.2525, 0.3091], ["Si", 0.2507, 0.0008, 0.3087], ["Si", 0.0004, 0.7505, 0.3076], ["Si", 0.2511, 0.5017, 0.3082], ["Si", 0.4969, 0.2483, 0.3072], ["Si", 0.7524, 0.0024, 0.3074], ["Si", 0.4988, 0.7495, 0.309], ["Si", 0.7506, 0.5013, 0.308], ["Si", 0.125, 0.125, 0.269], ["Si", 0.375, 0.375, 0.269], ["Si", 0.125, 0.625, 0.269], ["Si", 0.375, 0.875, 0.269], ["Si", 0.625, 0.125, 0.269], ["Si", 0.875, 0.375, 0.269], ["Si", 0.625, 0.625, 0.269], ["Si", 0.875, 0.875, 0.269], ["Si", 0.0, 0.0, 0.2306], ["Si", 0.25, 0.25, 0.2306], ["Si", 0.0, 0.5, 0.2306], ["Si", 0.25, 0.75, 0.2306], ["Si", 0.5, 0.0, 0.2306], ["Si", 0.75, 0.25, 0.2306], ["Si", 0.5, 0.5, 0.2306], ["Si", 0.75, 0.75, 0.2306], ["Si", 0.125, 0.375, 0.1922], ["Si", 0.375, 0.125, 0.1922], ["Si", 0.125, 0.875, 0.1922], ["Si", 0.375, 0.625, 0.1922], ["Si", 0.625, 0.375, 0.1922], ["Si", 0.875, 0.125, 0.1922], ["Si", 0.625, 0.875, 0.1922], ["Si", 0.875, 0.625, 0.1922], ["Si", 0.0, 0.25, 0.1537], ["Si", 0.25, 0.0, 0.1537], ["Si", 0.0, 0.75, 0.1537], ["Si", 0.25, 0.5, 0.1537], ["Si", 0.5, 0.25, 0.1537], ["Si", 0.75, 0.0, 0.1537], ["Si", 0.5, 0.75, 0.1537], ["Si", 0.75, 0.5, 0.1537], ["Si", 0.125, 0.125, 0.1153], ["Si", 0.375, 0.375, 0.1153], ["Si", 0.125, 0.625, 0.1153], ["Si", 0.375, 0.875, 0.1153], ["Si", 0.625, 0.125, 0.1153], ["Si", 0.875, 0.375, 0.1153], ["Si", 0.625, 0.625, 0.1153], ["Si", 0.875, 0.875, 0.1153], ["Si", 0.0025, 0.9994, 0.0774], ["Si", 0.2498, 0.2517, 0.0772], ["Si", 0.9998, 0.5, 0.0758], ["Si", 0.2522, 0.7487, 0.0756], ["Si", 0.5, 0.9999, 0.076], ["Si", 0.7488, 0.2522, 0.0748], ["Si", 0.5035, 0.4962, 0.0761], ["Si", 0.75, 0.7495, 0.0768], ["Si", 0.1297, 0.3781, 0.0377], ["Si", 0.3745, 0.1285, 0.0383], ["Si", 0.129, 0.8787, 0.0375], ["Si", 0.378, 0.6192, 0.0377], ["Si", 0.6258, 0.3769, 0.0331], ["Si", 0.8812, 0.1258, 0.0387], ["Si", 0.6256, 0.8738, 0.0376], ["Si", 0.8738, 0.6251, 0.0371], ["Si", 0.0246, 0.2333, 0.0007], ["Si", 0.2327, 0.0255, 0.9991], ["Si", 0.9836, 0.7717, 0.0016], ["Si", 0.2709, 0.483, 0.9971], ["Si", 0.4723, 0.2685, 0.997], ["Si", 0.7748, 0.9816, 0.002], ["Si", 0.5184, 0.7263, 0.0003], ["Si", 0.7327, 0.5285, 0.9948], ["La", 0.0097, 0.5032, 0.9348], ["O", 0.7385, 0.2227, 0.8634], ["O", 0.2531, 0.1808, 0.8403], ["O", 0.7195, 0.7304, 0.4237], ["Ba", 0.5059, 0.7521, 0.4572], ["La", 0.8426, 0.8797, 0.7753], ["O", 0.1408, 0.87, 0.8813], ["O", 0.359, 0.2601, 0.7024], ["La", 0.2275, 0.8164, 0.7366], ["O", 0.3799, 0.3724, 0.3983], ["O", 0.8776, 0.8757, 0.9899], ["O", 0.139, 0.0985, 0.6705], ["O", 0.3671, 0.2012, 0.606], ["O", 0.6379, 0.094, 0.7031], ["Ba", 0.834, 0.479, 0.844], ["O", 0.8317, 0.8486, 0.5538], ["O", 0.5641, 0.1768, 0.5378], ["O", 0.5432, 0.8704, 0.5527], ["O", 0.9573, 0.6393, 0.8859], ["La", 0.0887, 0.9517, 0.6303], ["O", 0.804, 0.409, 0.7767], ["O", 0.9699, 0.2956, 0.9633], ["O", 0.5229, 0.886, 0.8129], ["O", 0.6842, 0.8101, 0.7355], ["O", 0.8615, 0.5835, 0.7073], ["O", 0.8916, 0.9834, 0.6696], ["O", 0.3128, 0.9898, 0.7617], ["Ba", 0.9784, 0.2456, 0.4479], ["O", 0.6151, 0.2998, 0.6402], ["Ba", 0.8544, 0.3871, 0.5616], ["La", 0.39, 0.4784, 0.7081], ["O", 0.8529, 0.6837, 0.7986], ["O", 0.6616, 0.4936, 0.5838], ["O", 0.3519, 0.4974, 0.8615], ["La", 0.4006, 0.6205, 0.8069], ["O", 0.0368, 0.8967, 0.7528], ["La", 0.0427, 0.7304, 0.8317], ["La", 0.7911, 0.1758, 0.6497], ["O", 0.0335, 0.0153, 0.4277], ["O", 0.5093, 0.2047, 0.9571], ["O", 0.0897, 0.2445, 0.7677], ["O", 0.605, 0.4602, 0.7151], ["O", 0.0573, 0.5219, 0.8064], ["La", 0.6799, 0.7072, 0.5629], ["Ba", 0.8621, 0.8509, 0.4788], ["Ba", 0.8979, 0.8662, 0.9114], ["O", 0.2688, 0.9251, 0.5998], ["O", 0.7735, 0.0612, 0.4911], ["Ba", 0.7491, 0.2545, 0.936], ["O", 0.4637, 0.908, 0.6838], ["O", 0.8756, 0.8754, 0.396], ["O", 0.544, 0.5242, 0.4262], ["O", 0.9607, 0.4796, 0.4268], ["O", 0.1434, 0.49, 0.6978], ["O", 0.0488, 0.3659, 0.8859], ["La", 0.7093, 0.5063, 0.6549], ["O", 0.2187, 0.5427, 0.9583], ["La", 0.4651, 0.1149, 0.6609], ["La", 0.3927, 0.027, 0.5559], ["La", 0.2435, 0.7744, 0.9303], ["O", 0.7272, 0.0346, 0.962], ["La", 0.5213, 0.9782, 0.9369], ["O", 0.7094, 0.6566, 0.4981], ["O", 0.2994, 0.0152, 0.4983], ["La", 0.5228, 0.9535, 0.7499], ["O", 0.6597, 0.7053, 0.6352], ["O", 0.7879, 0.4897, 0.9539], ["O", 0.352, 0.4175, 0.7803], ["O", 0.1311, 0.1325, 0.9855], ["O", 0.2115, 0.2196, 0.4245], ["La", 0.6563, 0.0196, 0.846], ["Ba", 0.9649, 0.1542, 0.8303], ["O", 0.2369, 0.7689, 0.8048], ["La", 0.4946, 0.3646, 0.5919], ["Ba", 0.2677, 0.2052, 0.9182], ["La", 0.0038, 0.0957, 0.723], ["O", 0.285, 0.7896, 0.4248], ["O", 0.531, 0.1592, 0.7846], ["La", 0.3087, 0.2075, 0.7656], ["O", 0.6629, 0.8836, 0.8974], ["O", 0.3918, 0.4907, 0.6385], ["Ba", 0.1908, 0.3108, 0.647], ["O", 0.364, 0.3687, 0.9838], ["O", 0.8684, 0.1716, 0.5895], ["La", 0.6946, 0.2486, 0.7461], ["O", 0.3937, 0.6712, 0.7414], ["O", 0.0346, 0.7271, 0.9609], ["O", 0.643, 0.0279, 0.6243], ["O", 0.9123, 0.4828, 0.628], ["La", 0.3231, 0.9459, 0.8405], ["O", 0.4813, 0.9754, 0.427], ["O", 0.6259, 0.1305, 0.3971], ["La", 0.6952, 0.8782, 0.6705], ["La", 0.6974, 0.5971, 0.7586], ["La", 0.6384, 0.1992, 0.4765], ["Ba", 0.3872, 0.7527, 0.6341], ["La", 0.752, 0.5155, 0.4507], ["O", 0.4563, 0.7766, 0.9617], ["La", 0.9938, 0.4318, 0.7475], ["O", 0.473, 0.078, 0.8818], ["O", 0.6015, 0.555, 0.8232], ["O", 0.3916, 0.8086, 0.8874], ["La", 0.2619, 0.0076, 0.4392], ["La", 0.1892, 0.3944, 0.8373], ["O", 0.7663, 0.2958, 0.4206], ["Ba", 0.569, 0.6699, 0.8946], ["O", 0.7728, 0.3541, 0.4934], ["O", 0.2889, 0.9835, 0.958], ["O", 0.6242, 0.6296, 0.984], ["O", 0.1543, 0.7878, 0.667], ["Ba", 0.516, 0.3172, 0.8405], ["O", 0.8834, 0.2662, 0.7057], ["O", 0.8288, 0.0974, 0.7721], ["La", 0.0167, 0.6164, 0.666], ["O", 0.875, 0.9392, 0.84], ["O", 0.1228, 0.631, 0.3979], ["La", 0.7271, 0.0322, 0.5609]]}, "structure_after_r2scan": {"lattice_angstrom": [[10.88, 0.0, 0.0], [0.0, 10.88, 0.0], [0.0, 0.0, 35.385]], "sites_fractional": [["Si", 0.982, 0.9762, 0.385], ["Si", 0.2692, 0.2748, 0.3857], ["Si", 0.02, 0.5267, 0.3871], ["Si", 0.2313, 0.7297, 0.3861], ["Si", 0.5226, 0.0233, 0.3852], ["Si", 0.7252, 0.2339, 0.3796], ["Si", 0.4803, 0.4775, 0.3868], ["Si", 0.7686, 0.7732, 0.3825], ["Si", 0.1252, 0.381, 0.3481], ["Si", 0.3735, 0.1269, 0.3475], ["Si", 0.1265, 0.873, 0.3467], ["Si", 0.3748, 0.6228, 0.3484], ["Si", 0.6184, 0.3778, 0.3444], ["Si", 0.8781, 0.1247, 0.3468], ["Si", 0.6233, 0.8782, 0.3462], ["Si", 0.8759, 0.6257, 0.3467], ["Si", 0.0024, 0.2524, 0.3087], ["Si", 0.2503, 0.0004, 0.3083], ["Si", 0.0001, 0.75, 0.3074], ["Si", 0.2508, 0.5012, 0.3079], ["Si", 0.4972, 0.2485, 0.3068], ["Si", 0.7511, 0.0009, 0.3074], ["Si", 0.4983, 0.7488, 0.3087], ["Si", 0.7505, 0.5009, 0.3078], ["Si", 0.125, 0.125, 0.269], ["Si", 0.375, 0.375, 0.269], ["Si", 0.125, 0.625, 0.269], ["Si", 0.375, 0.875, 0.269], ["Si", 0.625, 0.125, 0.269], ["Si", 0.875, 0.375, 0.269], ["Si", 0.625, 0.625, 0.269], ["Si", 0.875, 0.875, 0.269], ["Si", 0.0, 0.0, 0.2306], ["Si", 0.25, 0.25, 0.2306], ["Si", 0.0, 0.5, 0.2306], ["Si", 0.25, 0.75, 0.2306], ["Si", 0.5, 0.0, 0.2306], ["Si", 0.75, 0.25, 0.2306], ["Si", 0.5, 0.5, 0.2306], ["Si", 0.75, 0.75, 0.2306], ["Si", 0.125, 0.375, 0.1922], ["Si", 0.375, 0.125, 0.1922], ["Si", 0.125, 0.875, 0.1922], ["Si", 0.375, 0.625, 0.1922], ["Si", 0.625, 0.375, 0.1922], ["Si", 0.875, 0.125, 0.1922], ["Si", 0.625, 0.875, 0.1922], ["Si", 0.875, 0.625, 0.1922], ["Si", 0.0, 0.25, 0.1537], ["Si", 0.25, 0.0, 0.1537], ["Si", 0.0, 0.75, 0.1537], ["Si", 0.25, 0.5, 0.1537], ["Si", 0.5, 0.25, 0.1537], ["Si", 0.75, 0.0, 0.1537], ["Si", 0.5, 0.75, 0.1537], ["Si", 0.75, 0.5, 0.1537], ["Si", 0.125, 0.125, 0.1153], ["Si", 0.375, 0.375, 0.1153], ["Si", 0.125, 0.625, 0.1153], ["Si", 0.375, 0.875, 0.1153], ["Si", 0.625, 0.125, 0.1153], ["Si", 0.875, 0.375, 0.1153], ["Si", 0.625, 0.625, 0.1153], ["Si", 0.875, 0.875, 0.1153], ["Si", 0.0023, 0.9986, 0.0776], ["Si", 0.2491, 0.2515, 0.0772], ["Si", 0.9995, 0.4997, 0.076], ["Si", 0.2518, 0.7486, 0.0761], ["Si", 0.4999, 0.9996, 0.076], ["Si", 0.7488, 0.2513, 0.0751], ["Si", 0.5041, 0.4949, 0.0764], ["Si", 0.7493, 0.7492, 0.0769], ["Si", 0.1272, 0.3768, 0.0376], ["Si", 0.3726, 0.1264, 0.0385], ["Si", 0.1272, 0.8758, 0.0378], ["Si", 0.3763, 0.6177, 0.039], ["Si", 0.6254, 0.3744, 0.0334], ["Si", 0.8784, 0.123, 0.0392], ["Si", 0.6237, 0.8721, 0.0376], ["Si", 0.8719, 0.6233, 0.0375], ["Si", 0.0203, 0.2304, 0.0011], ["Si", 0.2289, 0.0239, 0.9996], ["Si", 0.9805, 0.7691, 0.0018], ["Si", 0.2713, 0.4822, 0.998], ["Si", 0.4707, 0.2663, 0.9974], ["Si", 0.7732, 0.9788, 0.0018], ["Si", 0.5159, 0.7226, 0.001], ["Si", 0.7313, 0.5259, 0.9951], ["La", 0.0152, 0.4934, 0.9352], ["O", 0.7429, 0.2182, 0.8628], ["O", 0.2623, 0.1796, 0.838], ["O", 0.721, 0.7278, 0.4235], ["Ba", 0.5116, 0.7591, 0.4593], ["La", 0.8429, 0.8733, 0.777], ["O", 0.1387, 0.8679, 0.8784], ["O", 0.3693, 0.246, 0.7025], ["La", 0.2309, 0.8079, 0.736], ["O", 0.3781, 0.3717, 0.3985], ["O", 0.8772, 0.8745, 0.9893], ["O", 0.1514, 0.0844, 0.6709], ["O", 0.3671, 0.1842, 0.6041], ["O", 0.6462, 0.0785, 0.7011], ["Ba", 0.8369, 0.4745, 0.8422], ["O", 0.8326, 0.8396, 0.5517], ["O", 0.5629, 0.1677, 0.5363], ["O", 0.5462, 0.8604, 0.5429], ["O", 0.9735, 0.6252, 0.8853], ["La", 0.1024, 0.939, 0.6309], ["O", 0.8098, 0.3957, 0.7753], ["O", 0.9625, 0.2891, 0.9636], ["O", 0.5221, 0.8663, 0.8123], ["O", 0.6909, 0.8006, 0.7348], ["O", 0.8663, 0.571, 0.7049], ["O", 0.9003, 0.971, 0.6668], ["O", 0.3171, 0.9798, 0.7629], ["Ba", 0.9754, 0.2422, 0.4487], ["O", 0.6215, 0.2875, 0.6382], ["Ba", 0.8543, 0.382, 0.5593], ["La", 0.3939, 0.4622, 0.7074], ["O", 0.8607, 0.6749, 0.7984], ["O", 0.6602, 0.4857, 0.582], ["O", 0.3665, 0.5042, 0.8605], ["La", 0.4165, 0.6184, 0.8037], ["O", 0.0393, 0.8837, 0.7562], ["La", 0.0517, 0.7175, 0.8298], ["La", 0.7978, 0.163, 0.6471], ["O", 0.0324, 0.0135, 0.4268], ["O", 0.5076, 0.2021, 0.9577], ["O", 0.0963, 0.2299, 0.7649], ["O", 0.61, 0.4503, 0.7134], ["O", 0.0606, 0.5045, 0.806], ["La", 0.6785, 0.7011, 0.561], ["Ba", 0.8699, 0.8431, 0.4783], ["Ba", 0.8899, 0.8515, 0.9096], ["O", 0.2849, 0.9046, 0.6005], ["O", 0.7757, 0.0525, 0.4892], ["Ba", 0.7427, 0.25, 0.9357], ["O", 0.4641, 0.8985, 0.6848], ["O", 0.8745, 0.8748, 0.395], ["O", 0.5404, 0.5271, 0.4258], ["O", 0.9611, 0.4777, 0.4263], ["O", 0.148, 0.4758, 0.6969], ["O", 0.0843, 0.3527, 0.8905], ["La", 0.7112, 0.4957, 0.6519], ["O", 0.2197, 0.5433, 0.9594], ["La", 0.4673, 0.1002, 0.6595], ["La", 0.3942, 0.0119, 0.5546], ["La", 0.2349, 0.7752, 0.9297], ["O", 0.7237, 0.031, 0.9619], ["La", 0.5173, 0.9703, 0.9364], ["O", 0.7158, 0.6471, 0.4979], ["O", 0.2821, 0.0073, 0.5], ["La", 0.5269, 0.9419, 0.7493], ["O", 0.6528, 0.6956, 0.6345], ["O", 0.7864, 0.4868, 0.9542], ["O", 0.3636, 0.407, 0.78], ["O", 0.1275, 0.1306, 0.9863], ["O", 0.21, 0.2167, 0.4236], ["La", 0.6522, 0.0109, 0.8459], ["Ba", 0.9649, 0.1484, 0.8297], ["O", 0.2447, 0.7541, 0.8041], ["La", 0.4979, 0.3475, 0.5902], ["Ba", 0.2648, 0.2003, 0.9164], ["La", 0.0078, 0.0812, 0.722], ["O", 0.2885, 0.789, 0.4241], ["O", 0.5427, 0.1428, 0.7842], ["La", 0.3136, 0.1963, 0.7659], ["O", 0.6575, 0.8728, 0.8977], ["O", 0.3896, 0.47, 0.6373], ["Ba", 0.1954, 0.2979, 0.6458], ["O", 0.3657, 0.37, 0.9845], ["O", 0.8688, 0.1661, 0.5862], ["La", 0.7001, 0.2372, 0.7435], ["O", 0.3942, 0.6607, 0.7384], ["O", 0.0305, 0.7207, 0.9615], ["O", 0.6458, 0.0126, 0.6217], ["O", 0.9145, 0.479, 0.6247], ["La", 0.3232, 0.9388, 0.8396], ["O", 0.4785, 0.9815, 0.4272], ["O", 0.6256, 0.13, 0.3956], ["La", 0.7027, 0.8678, 0.6696], ["La", 0.7091, 0.5858, 0.7556], ["La", 0.6404, 0.1915, 0.4753], ["Ba", 0.3926, 0.734, 0.6377], ["La", 0.7496, 0.5104, 0.4496], ["O", 0.4496, 0.771, 0.963], ["La", 0.0013, 0.4144, 0.746], ["O", 0.4735, 0.0715, 0.881], ["O", 0.6127, 0.5437, 0.821], ["O", 0.3888, 0.8126, 0.8897], ["La", 0.2572, 0.0048, 0.4406], ["La", 0.204, 0.3943, 0.8378], ["O", 0.7676, 0.2944, 0.4191], ["Ba", 0.5535, 0.6585, 0.8947], ["O", 0.7757, 0.3467, 0.4917], ["O", 0.2824, 0.9799, 0.9584], ["O", 0.6226, 0.6272, 0.9846], ["O", 0.1594, 0.7763, 0.6684], ["Ba", 0.5258, 0.3136, 0.8378], ["O", 0.8908, 0.2533, 0.703], ["O", 0.8383, 0.0897, 0.77], ["La", 0.0227, 0.6021, 0.6646], ["O", 0.8657, 0.9384, 0.841], ["O", 0.1233, 0.6311, 0.3985], ["La", 0.7309, 0.0254, 0.558]]}, "definitions": "The barrier for holes is the channel's valence edge less the insulator's, and that for electrons is the insulator's conduction edge less the channel's. By our own rule, the glass's valence edge passes over one filled level for every 20 anions, which in oxides usually puts it 0.2 to 0.7 eV under the highest, and with nitrogen can put it further. Its conduction edge passes over up to as many empty levels that are spread over fewer than ten atoms.", "run_times": ["r²SCAN and HSE06 on the channel's crystal in our DFT code (8 atoms): 26 s on 16 vCPUs (Intel Xeon).", "melt, quench and vibrations of the glass with PET-MAD, 6 runs (94 atoms): 910 to 2,899 s each on 4 vCPUs (AMD EPYC, Intel Xeon).", "r²SCAN relaxation of the glass in our DFT code, 6 runs (94 atoms): 314 to 965 s each on 16 vCPUs (AMD EPYC, Intel Xeon).", "levels of the glass in our DFT code, once with HSE06 and twice with dielectric-dependent PBE0, 6 runs (94 atoms): 373 to 571 s each on 16 vCPUs (AMD EPYC, Intel Xeon).", "melt and quench of the insulator on the channel with PET-MAD, 10 runs (205 atoms): 444 to 1,368 s each on 16 vCPUs (AMD EPYC, Intel Xeon).", "r²SCAN relaxation of the stack in our DFT code, 10 runs (205 atoms): 143 to 849 s each on 16 vCPUs (AMD EPYC, Intel Xeon)."]}